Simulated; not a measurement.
{"formula": "Rh2CuGa", "space_group": "P4/mmm", "property": "electric field gradients and quadrupole couplings", "method": {"name": "r²SCAN", "program": "dft", "known_error": "In our tests on 74 crystals, 83 quadrupole couplings of various elements lay typically 10% from the measured ones, and within 25% four times in five, though small ones can be far off."}, "notes": ["The gradients are for atoms at rest. Vzz is the tensor's principal value of largest size. A coupling is the size of eQVzz/h, for the isotope's tabulated quadrupole moment Q (Stone, IAEA, INDC(NDS)-0833, 2021)."], "caution": "Some of these results are doubtful; see the notes after them.", "structure": {"cell": {"a": 4.193, "c": 2.972}, "sites": [["Rh", "2e", 0, 0.5, 0.5], ["Cu", "1a", 0, 0, 0], ["Ga", "1c", 0.5, 0.5, 0]], "relaxed_in": "r²SCAN", "starting_structure": "a calculated one from the Alexandria database"}, "values": {"sites": {"Rh": {"Vzz_1e21_V_per_m2": -1.58, "asymmetry": 0.93}, "Cu": {"Vzz_1e21_V_per_m2": -0.53, "asymmetry": 0.0, "Vzz_axis": "along c", "isotope": "63Cu", "quadrupole_coupling_size_MHz": 2.83, "highest_NQR_line_MHz": 1.42}, "Ga": {"Vzz_1e21_V_per_m2": 1.69, "asymmetry": 0.0, "isotope": "69Ga", "quadrupole_coupling_size_MHz": 6.99, "highest_NQR_line_MHz": 3.5}}}, "ground_state": {"method": "r²SCAN", "program": "dft", "energy_above_hull_meV_per_atom": 38, "magnetic_order": "none"}, "notes_on_the_results": {"notes": ["By Löwdin's projections, Cu's d orbitals hold 9.66 electrons, and dxy + dx²−y² − (dxz + dyz)/2 − dz² is −0.01, with z along the axis of Vzz. These counts move charge from anions to cations, so they compare only between sites with like neighbours, and to about 0.03 electron. A positive imbalance makes Vzz more positive, but uneven p orbitals, which aren't counted, often outweigh it.", "At Rh and Ga, a coarser mesh of k-points may change the gradient by up to a quarter, or by 0.04 × 10²¹ V/m² where it is small.", "Where the asymmetry is near 1, Vzz's sign and axis say little.", "The remaining notes are on the crystal's structure and ground state.", "Another structure of this formula, one from the Materials Project in space group Fm-3m, lies 20 meV per atom below the crystal."]}, "run_times": {"this_property": ["r²SCAN single point with electric field gradients (4 atoms, 18,772 k-points): 16 s on 16 vCPUs (Intel Xeon).", "r²SCAN single point with electric field gradients (4 atoms, 7,448 k-points): 30 s on 4 vCPUs (Intel Xeon).", "r²SCAN single point (4 atoms, 3,872 k-points): 26 s on 4 vCPUs (Intel Xeon).", "Together these used 8.0 vCPU-minutes."]}}